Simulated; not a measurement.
{"formula": "Mg3B7O13F", "space_group": "R3c", "property": "Pockels effect", "method": {"name": "r²SCAN perturbation theory for χ⁽²⁾, the Raman tensors, the Born charges and the vibrations at Γ, in a clamped cell at 0 K and at low optical frequency", "program": "The DFT code, with our own scripts for combining those by Veithen, Gonze and Ghosez's formula", "known_error": "In our tests on ten bulk crystals with gaps over 1.5 eV in r²SCAN, a main entry was typically 16% from the measured one and 0.6 to 1.3 times it, but three or four times off against films of AlN and GaN, and other entries were rougher."}, "notes": ["r is in Voigt's notation, with x along a and z along c. Symmetry gives the entries that aren't listed, and all change sign in the inverted crystal.", "Each largest value is over all polarisations of the light and directions of the field. The field's sense, which isn't given, is the one that makes r positive, and its parts' signs follow that.", "A field E changes the refractive index n by −n³rE/2.", "The remaining notes are on the crystal's structure and ground state.", "The gap in r²SCAN is typically 20 to 30% too narrow, by our tests."], "structure": {"cell": {"a": 8.46, "c": 21.13}, "sites": [["Mg", "18b", 0.059, 0.529, 0], ["B", "6a", 0, 0, 0.1122], ["B", "18b", 0.0055, 0.4996, 0.2591], ["B", "18b", 0.1009, 0.2053, 0.4807], ["O", "6a", 0, 0, 0.4975], ["O", "18b", 0.0226, 0.4389, 0.6971], ["O", "18b", 0.0272, 0.2268, 0.9219], ["O", "18b", 0.0679, 0.3719, 0.1391], ["O", "18b", 0.1642, 0.0055, 0.6146], ["F", "6a", 0, 0, 0.3064]], "relaxed_in": "r²SCAN", "starting_structure": "a guess, made by putting other elements into another crystal's structure, and relaxing or resizing it with learned potentials"}, "values": {"largest_r_pm_per_V": 1.19, "largest_n3r_pm_per_V": 4.74, "largest_n3r_over_the_permittivity_along_the_field_pm_per_V": 0.86, "of_the_largest_r": {"light_polarised": "along c", "field": "along c", "electrons_part_pm_per_V": 0.53, "ions_part_pm_per_V": 0.67, "clamped_permittivity_along_the_field": 5.51, "vibrations_that_give_most": [{"frequency_cm-1": 300, "part_pm_per_V": 0.25, "kinetic_energy": "76% on Mg and 14% on F"}, {"frequency_cm-1": 315, "part_pm_per_V": 0.19, "kinetic_energy": "61% on Mg and 35% on O"}, {"frequency_cm-1": 638, "part_pm_per_V": 0.15, "kinetic_energy": "71% on O and 29% on B"}]}, "r_pm_per_V": {"r33": 1.19, "r51": -0.15, "r22": 0.1, "r13": 0.04}, "electrons_parts_pm_per_V": {"r33": 0.53, "r51": -0.18, "r22": 0.19, "r13": -0.18}, "ions_parts_pm_per_V": {"r33": 0.67, "r51": 0.03, "r22": -0.09, "r13": 0.21}, "refractive_indices_for_light_polarised": {"across c": 1.611, "along c": 1.585}}, "ground_state": {"method": "r²SCAN", "program": "dft", "energy_above_hull_meV_per_atom": 0, "magnetic_order": "none"}, "notes_on_the_results": {"notes": ["The electrons' response keeps r²SCAN's own gap, which is about 5.8 eV on its k-mesh, though a mesh can miss the band edges. The cell is clamped, as above its acoustic resonances, so the part that a piezoelectric strain adds is left out.", "The product n³r is largest for about the same light and field as r.", "The ratio of n³r to the clamped permittivity along the field is largest for about the same light and field as r."]}, "run_times": {"this_property": ["r²SCAN DFPT Raman tensors and χ⁽²⁾ with their ground state (48 atoms, 2×2×2 k-mesh, 3×3×3 k-mesh for the density and further k-points of its own for the field's response): 2.8 min on 16 vCPUs (Intel Xeon).", "r²SCAN DFPT Γ-point phonons, permittivity and Born charges with their ground state (48 atoms, 3×3×3 k-mesh, further k-points of its own for the field's response): 3.7 min on 16 vCPUs (Intel Xeon).", "Together these used 1.7 vCPU-hours."]}}